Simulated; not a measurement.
{"formula": "Ba2PuAmO6", "space_group": "Immm", "property": "magnetic ground state among collinear orders", "method": {"name": "r²SCAN+U (U = 1 eV on Pu)", "program": "dft", "known_error": "Our tests don't give its error for the magnetic order of a compound of Np or Pu, and it can choose the wrong order, or give one to a crystal that really has none."}, "notes": ["The moments are spins alone, and a site's is that within a sphere whose radius is about 0.4 of its atom's shortest bond.", "A label such as O2 counts that element's sites, in the structure's order.", "The values with spin–orbit coupling rest on a further run, with no atom moved and the spins started along c. All the others leave it out. A small change in an actinide's spin doesn't show that the coupling matters little.", "Nearly all the compounds of Am from which the hull is built are copies of like elements' compounds, so a missing competing phase is likelier than usual.", "A partly filled 5f shell has several states in r²SCAN, and a calculation can end in one that is up to 0.1 eV per atom above the lowest, with another gap and another ranking of the magnetic orders. In our tests against measurement, r²SCAN bound trivalent americium too weakly, by about 0.8 eV for each Am atom, and tetravalent by 0.4. So it can make americium divalent where it really isn't.", "The moments on plutonium and americium are the spins alone, without the orbital moment, which opposes the spin and is usually as large or larger. The real moments on plutonium and americium, and their order, may be quite different, or they may vanish.", "r²SCAN puts the filled 5f levels of americium too high and the empty ones too low, so the real gap may be much wider than r²SCAN's, as it was by 1.5 to 2 eV in our tests of three dioxides."], "caution": "Some of these results are doubtful; see the notes after them.", "values": {"magnetic_order": "ferromagnetic", "kind_of_order_is_decided_in_this_method": true, "net_moment_μB_per_formula_unit": 9.0, "magnetisation_T": 0.61, "site_moments_μB": {"Pu": 3.49, "Am": 4.59, "O2": -0.04, "O1": -0.07}, "with_spin_orbit": {"sizes_of_spin_moments_μB": {"Pu": 3.33, "Am": 4.4}, "net_spin_moment_μB_per_formula_unit": 8.69}, "without_it_on_the_same_k_points": {"sizes_of_spin_moments_μB": {"Pu": 3.49, "Am": 4.59}, "net_spin_moment_μB_per_formula_unit": 9.0}}, "structure": {"cell": {"a": 6.223, "b": 6.281, "c": 8.772}, "sites": [["Ba", "4i", 0, 0, 0.2368], ["Pu", "2b", 0, 0.5, 0.5], ["Am", "2d", 0.5, 0, 0.5], ["O", "4j", 0.5, 0, 0.2521], ["O", "8n", 0.242, 0.2395, 0]], "relaxed_in": "r²SCAN+U (U = 1 eV on Pu)", "starting_structure": "a guess, made by putting other elements into another crystal's structure, with its cell estimated from like compounds, by learned potentials and a fit to DFT's volumes"}, "ground_state": {"method": "r²SCAN+U", "program": "dft", "energy_above_hull_meV_per_atom": 40}, "notes_on_the_results": {"notes": ["By their coarse meshes of k-points, the list's energies can be several meV off.", "The crystal's relaxation began in space group Fm-3m with 10 atoms in the primitive cell, and didn't keep that symmetry.", "The pairs that O bridges at over 140° are Am–O–Pu at 4.39 Å (180°) and 4.42 Å (176°).", "This is the lowest state found from nine collinear starts. The list's distances and energies, per Pu or Am atom, are from rougher runs with fewer k-points, on the structure relaxed from parallel spins. With the two compared states relaxed and with the full k-points, the best other state of short period (spins opposed in none of the pairs at 4.39 Å and all at 4.42 Å) lies 6.9 meV per Pu or Am atom higher. An order that turns over less often, as with two layers up and two down, or unevenly, as with one spin in four, lies closer to parallel spins, at +5.2 meV per Pu or Am atom in the rougher runs, but isn't counted as the best other state. The list leaves out further states, from +21 up.", "The best other state, which lay at +80 meV per Pu or Am atom in the rougher runs, has relaxed into a structure that differs from the ground state's by a strain of up to 1.6% and shifts of up to 0.07 Å. A start with parallel spins that is relaxed from there reaches no clearly lower form.", "The electrons with a U may settle in several states, and this is the lowest that a search found in this cell. The orbitals with a U have less symmetry than the starting structure, and the atoms were free to follow. An order of f orbitals can distort a crystal far more here than it really does. A run that starts from free atoms' orbitals, with high parallel spins, ends instead in a metal. Before DFT's relaxation, which may have begun from a structure that a learned potential had relaxed, that lies 33 meV per atom above the lowest state that a search of the orbitals finds."]}}